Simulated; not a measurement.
{"formula": "FeIn2TeO8", "space_group": "Cmmm", "property": "magnetic moments under pressure", "method": {"name": "r²SCAN+U (U = 2.5 eV on Fe), from cells of slightly less and more volume with the shape and atoms relaxed, at 0 K", "program": "dft", "known_error": "In our tests of r²SCAN on three strongly magnetic metals, the net moment's fall with pressure was within 12% of the measured one in two of them, but three times too small in YFe₂, and in 29 crystals whose d ln m/d ln V was 1 or more, another meta-GGA found no magnetic order in half, and typically differed by a factor of two in the rest."}, "notes": ["The values leave out spin–orbit coupling.", "The remaining notes are on the crystal's structure and ground state.", "r²SCAN+U can choose the wrong magnetic order, or give one to a crystal that really has none."], "caution": "Some of these results are doubtful; see the notes after them.", "structure": {"cell": {"a": 6.522, "b": 6.863, "c": 6.331}, "sites": [["Fe", "2a", 0, 0, 0], ["In", "4l", 0, 0.5, 0.2462], ["Te", "2d", 0, 0, 0.5], ["O", "4g", 0.2806, 0, 0], ["O", "4h", 0.2909, 0, 0.5], ["O", "8n", 0, 0.1815, 0.2627]], "relaxed_in": "r²SCAN+U (U = 2.5 eV on Fe)", "starting_structure": "a calculated one from the Alexandria database"}, "values": {"log_moment_slope_with_log_volume": 0.8, "hydrostatic_bulk_modulus_GPa": 161}, "ground_state": {"method": "r²SCAN+U", "program": "dft", "energy_above_hull_meV_per_atom": 124, "magnetic_order": "antiferromagnetic"}, "notes_on_the_results": {"notes": ["With 2% less and more volume (steps of 0.02 in ln V), and the shape and atoms relaxed, in the same magnetic order, the pressure changes by +3.46 and −2.96 GPa, which is a bulk modulus of 161 GPa. Each 1% of volume changes a by 0.30%, b by 0.48% and c by 0.22%.", "The integral of the spin density's size, which is 0.36 μB per atom, changes by −1.34% when squeezed and by +1.86% when stretched, so d ln m/d ln V is 0.80.", "Its elastic constants didn't settle whether the structure is mechanically stable, and these results are for it with its symmetry kept.", "The remaining notes are on the crystal's structure and ground state.", "The ground state's Fermi level lies about 1.1 eV below a gap of about 0.9 eV, with 2 holes between them for every 24 atoms.", "The crystal comes out as a metal with its U, which suits insulators: a U favours moments, and an order of charges or orbitals that would open a gap can be missed."]}, "run_times": {"this_property": ["r²SCAN+U relaxation in a fixed cell, 6 runs (24 atoms, 324 k-points, spin-polarised): from 41 s to 59 s (both of those: 4 steps) on 16 vCPUs (AMD EPYC), summing to 5.0 min."]}}